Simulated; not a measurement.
{"formula": "BaCo2O4", "space_group": "Pmmn", "property": "band gap", "method": {"name": "HSE06, without phonons or spin–orbit coupling, but for the values that name the coupling", "program": "dft", "known_error": "In our tests on eight compounds of Cr, Fe, Co or Ni without moments, HSE06's gap was always wider than the measured one, by 0.5 to 2.3 eV, about as much as it lay above plain r²SCAN's."}, "notes": ["If this gap lies between the filled and the empty d levels of Co, HSE06 may overstate it, since in pyrite it sets such levels over 1 eV farther apart than GW does (Zhang and Jiang, 2021, Front. Chem. 9, 747972).", "HSE06's band edges were sought on its k-mesh, at points where the ground state's bands lie at or near their edges, and where its own levels pointed to a narrower gap. So a place that symmetry doesn't fix is usually taken from those bands, and is only rough.", "Coordinates of k are in the reciprocal axes of the conventional cell."], "structure": {"origin_choice": 2, "cell": {"a": 5.736, "b": 12.08, "c": 4.984}, "sites": [["Ba", "2a", 0.25, 0.25, 0.1276], ["Ba", "2b", 0.25, 0.75, 0.4452], ["Co", "4c", 0, 0, 0], ["Co", "4e", 0.25, 0.0022, 0.4993], ["O", "4e", 0.25, 0.0822, 0.8263], ["O", "4e", 0.25, 0.579, 0.1616], ["O", "8g", 0.0021, 0.583, 0.666]], "relaxed_in": "r²SCAN+U (U = 2.3 eV on Co)", "starting_structure": "a guess, made by putting other elements into another crystal's structure, and relaxing or resizing it with learned potentials"}, "values": {"band_gap_eV": 3.72, "gap_type": "indirect", "valence_top_at": "near k = (0.32, 0, 0.12)", "conduction_bottom_at": "Γ", "least_direct_gap_eV": 3.94, "least_direct_gap_at": "Γ", "band_gap_with_spin_orbit_eV": 3.71}, "ground_state": {"method": "r²SCAN+U", "program": "dft", "energy_above_hull_meV_per_atom": 14, "band_gap_eV": 2.55, "magnetic_order": "none"}, "notes_on_the_results": {"notes": ["The gap with spin–orbit coupling is HSE06's, less the 0.01 eV that the coupling takes from the gap in r²SCAN on this structure."]}, "run_times": {"this_property": ["HSE06 single point with band energies (28 atoms, 24 k-points, bands at 9 k-points): 44 s on 16 vCPUs (AMD EPYC).", "r²SCAN single point (28 atoms, 24 k-points): 19 s on 4 vCPUs (AMD EPYC).", "r²SCAN single point (28 atoms, 120 k-points): 14 s on 16 vCPUs (AMD EPYC).", "r²SCAN single point with band energies, 2 runs (28 atoms, 24 k-points): 20 s (bands at 43 k-points) and 26 s (bands at 71 k-points) on 16 vCPUs (AMD EPYC).", "r²SCAN single point with band energies (28 atoms, 24 k-points, bands at 17 k-points): 27 s on 4 vCPUs (AMD EPYC).", "r²SCAN+SOC single point with band energies (28 atoms, 24 k-points, with a search for the band edges over many further k-points): 36 s on 16 vCPUs (AMD EPYC).", "Together these used 40 vCPU-minutes.", "Of these, the runs added for a hybrid functional (methods run: HSE06) used 12 vCPU-minutes.", "Of these, the runs added for a study of the band edges with spin–orbit coupling (methods run: r²SCAN, r²SCAN+SOC) used 29 vCPU-minutes.", "A calculation may also rest on runs that weren't added for it."]}}